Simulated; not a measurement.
{"formula": "MgCoNiSn", "space_group": "F-43m", "property": "relaxed structure and formation energy", "method": {"name": "r²SCAN", "program": "dft", "known_error": "On magnetic metals in our tests, it missed measured formation enthalpies by 0.08 eV per atom and volumes by 2% on average. Its competing phases and elements may have used any of our builds. Put on one zero, their energies agreed within 0.13 meV per atom in nine of ten, but about one magnetic run in fifty ended in another state."}, "notes": ["A learned potential took the relaxation's first steps, and DFT finished it. No distortion of lower symmetry was looked for, except any that an order of spins or orbitals brings, so the crystal may be unstable against one.", "The values with spin–orbit coupling rest on a further run, with no atom moved and the spins started along c. All the others leave it out.", "The hull is built from a list of measured and predicted phases of these elements, in the same method. Most of those were relaxed by a learned potential and then loosely by DFT, which in a few left the potential's cell as it was.", "In our tests the cohesive energies of 22 transition metals missed by 0.4 eV per atom on average, and a compound carries its elements' errors in proportion.", "The states at the Fermi level are averaged over about 0.1 eV.", "Our list of phases has no other structure of this formula, so none was compared.", "r²SCAN puts the magnetic metals Cr, Fe and Co too low in energy beside many of their compounds, so one that has been made can seem unstable, most of all where that element is among its competing phases. In our tests, the formation energies of CoSb, Co₂P, Zr₂Co, HfCo₂, FeGe, FeSi and Cr₃Si lay about 0.1 to 0.2 eV per atom above measured ones, but those of Pt's alloys with Cr or Fe (CrPt₃, FePt, FePt₃ and Fe₃Pt) lay about as far below. r²SCAN puts grey tin, the reference for Sn, about 0.1 eV per atom too far below white tin, the metal (against the real difference in Mehl et al., arXiv:2010.07168). So a metal's formation energy can be about 0.1 eV too high for each Sn atom, as our fit to measured intermetallics also finds, with a wide scatter. That changes its energy above the hull only where elemental Sn is a competing phase.", "r²SCAN can give a metal moments that are too large, or that the real one lacks, and can choose the wrong order."], "caution": "Some of these results are doubtful; see the notes after them.", "structure": {"cell": {"a": 6.132}, "sites": [["Mg", "4a", 0, 0, 0], ["Co", "4c", 0.25, 0.25, 0.25], ["Ni", "4d", 0.75, 0.75, 0.75], ["Sn", "4b", 0.5, 0.5, 0.5]], "relaxed_in": "r²SCAN", "before_relaxation": {"source": "a calculated one from the Open Quantum Materials Database", "space_group": "F-43m", "cell": {"a": 6.133}, "sites": [["Mg", "4a", 0, 0, 0], ["Co", "4c", 0.25, 0.25, 0.25], ["Ni", "4d", 0.75, 0.75, 0.75], ["Sn", "4b", 0.5, 0.5, 0.5]]}}, "values": {"formation_energy_eV_per_atom": -0.126, "energy_above_hull_meV_per_atom": 80, "cohesive_energy_eV_per_atom": 3.71, "band_gap_eV": 0.0, "states_at_fermi_level_per_eV_per_atom": 0.27, "unenhanced_sommerfeld_coefficient_mJ_per_K2_per_mol_of_atoms": 0.64, "density_g_per_cm3": 7.51, "volume_Å3_per_atom": 14.41, "magnetic_order": "ferromagnetic", "kind_of_order_is_decided_in_this_method": false, "net_moment_μB_per_formula_unit": 1.46, "formation_energy_with_spin_orbit_eV_per_atom": -0.125, "band_gap_with_spin_orbit_eV": 0.0, "states_at_fermi_level_with_spin_orbit_per_eV_per_atom": 0.27, "dimensions_of_bonding": 3, "is_polar": false, "nearest_neighbours_Å": {"Co–Sn": 2.66, "Mg–Ni": 2.66}, "neighbours": {"Mg": "4 Ni at 2.66 Å, 4 Co at 2.66 Å and 6 Sn at 3.07 Å", "Co": "4 Sn at 2.66 Å, 4 Mg at 2.66 Å and 6 Ni at 3.07 Å", "Ni": "4 Mg at 2.66 Å, 4 Sn at 2.66 Å and 6 Co at 3.07 Å", "Sn": "4 Co at 2.66 Å, 4 Ni at 2.66 Å and 6 Mg at 3.07 Å"}, "lowest_mixture_of_other_formulas": [{"formula": "MgNiSn", "space_group": "Pnma", "share_of_atoms": 0.75, "formation_energy_eV_per_atom": -0.274, "structure_is_from": "Alexandria"}, {"formula": "Co", "share_of_atoms": 0.25}], "energy_above_that_mixture_meV_per_atom": 80}, "notes_on_the_results": {"notes": ["The formation energy is relative to hcp Mg, ferromagnetic fcc Co (lower in r²SCAN than its usual form), ferromagnetic fcc Ni and grey Sn.", "The magnetic order is undecided, since the lowest states are too close to rank with confidence."]}, "run_times": {"relaxation_and_ground_state": ["The learned potential PET-OMat, first guess at the structure, which DFT may not use (4 atoms): 5 s on 4 vCPUs (AMD EPYC).", "r²SCAN single point, 6 runs: from 5 s (4 atoms, 9×9×9 k-mesh, light settings) to 21 s (8 atoms, 512 k-points, spin-polarised, light settings) on 4 vCPUs (AMD EPYC), summing to 62 s.", "r²SCAN single point, 3 runs (spin-polarised): from 15 s (16 atoms, 256 k-points, light settings) to 21 s (8 atoms, 2,048 k-points) on 16 vCPUs (AMD EPYC), summing to 51 s.", "r²SCAN relaxation (4 atoms, 9×9×9 k-mesh, spin-polarised, 4 steps): 12 s on 4 vCPUs (AMD EPYC).", "r²SCAN relaxation, 3 runs (spin-polarised, 4 steps): from 11 s (8 atoms, 360 k-points) to 14 s (4 atoms, 15×15×15 k-mesh) on 16 vCPUs (AMD EPYC), summing to 37 s.", "r²SCAN single point with band energies (4 atoms, 16×16×16 k-mesh, bands at 132 k-points, spin-polarised): 32 s on 4 vCPUs (AMD EPYC).", "r²SCAN single point with density of states (4 atoms, 13×13×13 k-mesh, spin-polarised): 23 s on 4 vCPUs (AMD EPYC).", "r²SCAN+SOC single point with density of states (4 atoms, 13×13×13 k-mesh): 28 s on 16 vCPUs (AMD EPYC).", "Together these used 40 vCPU-minutes."]}}